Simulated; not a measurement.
{"formula": "CaGa4O7", "space_group": "C2/c", "property": "vacancy", "of": {"defect": "Ga vacancy", "site": ["Ga", "8f", 0.121, 0.4365, 0.7447], "charge": 0}, "method": {"name": "r²SCAN supercell, relaxed in a fixed cell", "program": "dft", "known_error": "In 25 pure metals the vacancy's energy was 0.3 eV from the measured one on average and up to 1.1 eV off, and five vacancies other than O's in compounds with a gap were 0.2 to 1.1 eV too low; no alloy or metallic compound was checked, and of magnetic compounds only two oxides, whose O vacancies were 0.3 and 0.9 eV too high."}, "notes": ["It is in a supercell of 96 atoms that repeats every 10.7 Å.", "In the compound the chemical potential of Ga is at most its element's, and wherever it is lower, the vacancy costs less by as much.", "Only the neutral defect was calculated, though in a crystal with a gap a charged one may cost less.", "An element's sites are numbered in the order in which the structure lists them.", "The remaining notes are on the crystal's structure and ground state.", "The gap in r²SCAN is typically 20 to 30% too narrow, by our tests."], "caution": "Some of these results are doubtful; see the notes after them.", "values": {"formation_energy_with_its_atom_put_in_its_element_eV": 9.41, "the_same_with_no_atom_moved_eV": 10.73, "element_as": "α-Ga (space group Cmce)", "change_of_net_moment_muB": 1.0}, "structure": {"cell": {"a": 13.113, "b": 9.119, "c": 5.617, "beta": 104.78}, "sites": [["Ca", "4e", 0, 0.2066, 0.25], ["Ga", "8f", 0.121, 0.4365, 0.7447], ["Ga", "8f", 0.16, 0.0852, 0.8134], ["O", "4e", 0, 0.464, 0.25], ["O", "8f", 0.1136, 0.25, 0.6355], ["O", "8f", 0.1141, 0.0659, 0.0935], ["O", "8f", 0.1929, 0.4384, 0.0801]], "relaxed_in": "r²SCAN", "starting_structure": "a measured one from the Crystallography Open Database"}, "ground_state": {"method": "r²SCAN", "program": "dft", "energy_above_hull_meV_per_atom": 0, "magnetic_order": "none"}, "notes_on_the_results": {"notes": ["Of the sites that DFT relaxed, the cheapest is Ga1.", "Relaxing moves the nearest atoms: 4 O by 0.05 to 0.65 Å outwards. The distances that shorten by 0.4 Å or more, to under 3.6 Å, are 2 Ca–O from 3.61 to 2.57 Å, 1 O–O from 2.88 to 1.50 Å, 1 Ca–Ga from 4.16 to 3.53 Å, 3 Ca–O from 3.61 to 3.06 Å, 3 Ca–O from 3.61 to 3.17 Å, 1 Ca–O from 4.11 to 3.34 Å and 10 more, which may include new bonds.", "The crystal's gap in r²SCAN is 3.33 eV, and the vacancy leaves 1.0 empty states in it, about 1.3 eV above the valence band.", "Many real oxides, nitrides and halides trap a hole on one or two anions beside a cation's vacancy, and a functional without exact exchange tends to spread it. So such a vacancy's empty levels may lie much deeper in the gap, and nothing here shows that it is a shallow acceptor.", "A learned potential (PET-OMat) gave DFT its first guess. It also pushed the atoms around this vacancy to look for other minima, and the lowest that it reached in that way led DFT to the same energy as another starting structure. DFT also started from the undistorted crystal, and that gave the form that counts. Four further starting structures for DFT, on one of the sites, had a new bond between two of the vacancy's anions. Those gave no clearly lower form. Also relaxed: Ga1 from its first guess, 0.12 eV higher (its largest move is O's 1.45 Å, its shortest new contact is O–O at 1.33 Å and its highest filled level lies about 0.3 eV above the valence band); Ga1 from a starting structure with bonded anions, 0.84 eV higher (its largest move is O's 1.21 Å, its shortest new contact is O–O at 1.44 Å and its highest filled level lies about 0.5 eV above the valence band); Ga1 from a starting structure with bonded anions, 0.87 eV higher (its largest move is O's 1.34 Å, its shortest new contact is O–O at 1.39 Å and its highest filled level lies about 0.8 eV above the valence band); Ga1 from a starting structure with bonded anions, 1.12 eV higher. A further site was relaxed only with that potential, which can't rule out Ga2."]}, "run_times": {"this_property": ["The learned potential PET-OMat, relaxations of a supercell with a vacancy (95 atoms, 2 defect positions): 3.6 min on 16 vCPUs (AMD EPYC).", "r²SCAN relaxation in a fixed cell, 15 runs (5 k-points): from 53 s (95 atoms, 8 steps) to 5.1 min (95 atoms, spin-polarised, 22 steps) on 16 vCPUs (AMD EPYC), summing to 37 min.", "r²SCAN single point, 18 runs: from 9 s (24 atoms, 72 k-points) to 3.6 min (95 atoms, 18 k-points, spin-polarised) on 16 vCPUs (AMD EPYC), summing to 21 min.", "r²SCAN single point (24 atoms, 20 k-points): 11 s on 4 vCPUs (AMD EPYC).", "Together these used 17 vCPU-hours.", "Its runs, timed or not, include those on the perfect crystal, but not any shared ones behind its element's energy."]}}